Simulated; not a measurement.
{"formula": "CuGa5Te8", "space_group": "C2", "property": "relaxed structure and formation energy", "method": {"name": "r²SCAN+rVV10", "program": "dft"}, "notes": ["A learned potential took the relaxation's first steps, and DFT finished it. No distortion of lower symmetry was looked for, except any that an order of spins or orbitals brings, so the crystal may be unstable against one.", "The values with spin–orbit coupling rest on a further run, with no atom moved. All the others leave it out.", "The hull is built from a list of measured and predicted phases of these elements, in the same method. Most of those were relaxed by a learned potential and then loosely by DFT, which in a few left the potential's cell as it was.", "In our tests the cohesive energies of 22 transition metals missed by 0.4 eV per atom on average, and a compound carries its elements' errors in proportion.", "A label such as Ga1 counts that element's sites, in the structure's order.", "The formation energy is relative to fcc Cu, α-Ga and trigonal Te.", "Its two gaps alone don't show whether spin–orbit coupling has inverted the bands.", "r²SCAN+rVV10 puts Cu's and Ag's filled d levels too high, so such a compound's gap is typically 0.6 to 1.1 eV too narrow, and can close.", "With spin–orbit coupling a gap in r²SCAN+rVV10 is usually too narrow, unless the bands are inverted, so it needn't be nearer the real one than the gap without."], "caution": "Some of these results are doubtful; see the notes after them.", "values": {"formation_energy_eV_per_atom": -0.369, "energy_above_hull_meV_per_atom": 0, "cohesive_energy_eV_per_atom": 3.18, "band_gap_eV": 0.39, "gap_is_direct": true, "least_direct_gap_eV": 0.39, "density_g_per_cm3": 5.72, "volume_Å3_per_atom": 29.73, "magnetic_order": "none", "formation_energy_with_spin_orbit_eV_per_atom": -0.362, "band_gap_with_spin_orbit_eV": 0.23, "least_direct_gap_with_spin_orbit_eV": 0.23, "dimensions_of_bonding": 3, "is_polar": true, "nearest_neighbours_Å": {"Cu–Te": 2.56, "Ga–Te": 2.59}, "neighbours": {"Cu": "4 Te at 2.56 Å [CuTe₄ tetrahedron, angles 105 to 113°]", "Ga1, Ga2, Ga3 and Ga4": "4 Te at 2.59 to 2.69 Å [GaTe₄ tetrahedron, angles 101 to 117°]", "Te1 and Te4": "3 Ga at 2.64 to 2.69 Å", "Te2 and Te3": "1 Cu at 2.56 Å and 2 Ga at 2.59 to 2.61 Å"}, "lowest_mixture_of_other_formulas": [{"formula": "Ga2Te3", "space_group": "Cc", "share_of_atoms": 0.714, "formation_energy_eV_per_atom": -0.382, "structure_is_from": "the Materials Project"}, {"formula": "CuGaTe2", "space_group": "I-42d", "share_of_atoms": 0.286, "formation_energy_eV_per_atom": -0.32, "structure_is_from": "the Materials Project"}], "energy_above_that_mixture_meV_per_atom": -5}, "structure": {"cell": {"a": 8.399, "b": 11.806, "c": 8.395, "beta": 89.92}, "sites": [["Cu", "2a", 0, 0, 0], ["Ga", "2a", 0, 0.4889, 0], ["Ga", "2b", 0, 0.0103, 0.5], ["Ga", "2b", 0, 0.4992, 0.5], ["Ga", "4c", 0.2368, 0.2496, 0.7531], ["Te", "4c", 0.0123, 0.6337, 0.7523], ["Te", "4c", 0.0224, 0.1303, 0.2427], ["Te", "4c", 0.2417, 0.8684, 0.9858], ["Te", "4c", 0.2468, 0.8667, 0.5192]], "relaxed_in": "r²SCAN+rVV10", "before_relaxation": {"source": "a guess, made by putting other elements into another crystal's structure, and relaxing or resizing it with learned potentials", "space_group": "C2", "cell": {"a": 8.457, "b": 11.944, "c": 8.458, "beta": 90.03}, "sites": [["Cu", "2a", 0, 0, 0], ["Ga", "2a", 0, 0.4906, 0], ["Ga", "2b", 0, 0.0088, 0.5], ["Ga", "2b", 0, 0.4998, 0.5], ["Ga", "4c", 0.2395, 0.25, 0.7519], ["Te", "4c", 0.0131, 0.6331, 0.752], ["Te", "4c", 0.0175, 0.1292, 0.244], ["Te", "4c", 0.2427, 0.8697, 0.9886], ["Te", "4c", 0.2474, 0.8678, 0.518]]}}, "notes_on_the_results": {"notes": ["With a gap as narrow as this crystal's, r²SCAN+rVV10 can put the wrong valley lowest, as it does in Ge.", "Through its 4 Te, Cu shares corners with 8 Ga. Through their 4 Te, Ga1, Ga2 and Ga4 each share corners with 2 Cu and 6 Ga (Ga–Te–Ga 101 to 108°). Through its 4 Te, Ga3 shares corners with 8 Ga (Ga–Te–Ga 102 to 106°).", "An estimate puts this formula's other structure higher. It rests on a stored DFT result in the DFT code's r²SCAN, shifted by a fit to the scale of the DFT code's r²SCAN+rVV10. Only the shift depends on a structure that a learned potential relaxed. The nearest is in space group P-42m, and is estimated to lie about 5 meV per atom higher.", "The relaxed crystal is itself among the listed phases, one built by analogy with a form of CuIn₅Te₈.", "No moments survive from a start with parallel spins.", "The band gap is direct, at Γ."], "on_the_method": {"known_error": "On compounds with a large volume per atom in our tests, it missed measured formation enthalpies by 0.06 eV per atom and volumes by 1.7% on average. Its competing phases and elements may have used any of our builds. Put on one zero, their energies agreed within 0.13 meV per atom in nine of ten, but about one magnetic run in fifty ended in another state."}}, "run_times": {"relaxation_and_ground_state": ["The learned potential PET-MAD, first guess at the structure, which DFT may not use (14 atoms): 14 s on 4 vCPUs (AMD EPYC).", "r²SCAN+rVV10 single point, 3 runs (14 atoms): from 18 s (36 k-points, light settings) to 32 s (24 k-points, spin-polarised) on 4 vCPUs (AMD EPYC), summing to 74 s.", "r²SCAN+rVV10 single point, 3 runs (14 atoms): from 16 s (5×5×5 k-mesh) to 19 s (128 k-points) on 16 vCPUs (AMD EPYC), summing to 51 s.", "r²SCAN+rVV10 relaxation (14 atoms, 48 k-points, 7 steps): 30 s on 16 vCPUs (AMD EPYC).", "r²SCAN+rVV10 single point with band energies, 3 runs (14 atoms, 63 k-points): from 12 s (bands at 5 k-points) to 39 s (bands at 113 k-points) on 16 vCPUs, summing to 70 s.", "r²SCAN+rVV10+SOC single point with band energies, 2 runs (14 atoms, 36 k-points): 22 s (bands at 11 k-points) and 28 s (with a search for the band edges over many further k-points) on 16 vCPUs (AMD EPYC).", "Together these used 59 vCPU-minutes."]}}